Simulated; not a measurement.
{"property": "core-level binding energies and their shifts (XPS)", "surface": "bare Ta(110)", "species": "What this step leaves on the surface.", "step": "Dissociative adsorption, on bare Ta(110): WCl₅ dissociates at its bond to Cl", "equation": "WCl₅ → WCl₄* + Cl*", "notation": "A star marks what is bound to the surface.", "molecules": ["WCl₅, tungsten pentachloride"], "structure_from": "r²SCAN+rVV10 in our DFT code relaxed it, after a search with a learned potential. In that functional the step's energy is -8.78 eV, where a negative one is downhill. That doesn't show that the step occurs, and the product may have lower forms.", "series": ["Core levels after a step on several surfaces: WCl₅ dissociates at its bond to Cl, changing the surface", "Core levels after a step on bare Ta(110): MCl₅ dissociates at its bond to Cl, changing the central atom M", "Core levels after a step on bare Ta(110): WCl₅ loses one Cl after another, the first as it arrives from the gas, changing the number of ligands already lost"], "slab": "The slab was cut from the bulk crystal, with 4 atomic layers. The lowest 2 are held at the bulk's places. Here its cell has 64 Ta, W and 5 Cl in all, on 1.23 nm², which makes 0.81 of the added species per nm².", "definition": "A binding energy is the energy that takes one electron out of that atom's core shell, with the other electrons relaxed and the nuclei held, as in the main line of an X-ray photoelectron spectrum (XPS). It counts from the Fermi level. For a shift from a gas, the clean face's work function is added. A shift is this line less the other, so that a positive one is a higher binding energy. Its initial-state part is the change in the depth of the shell's Kohn–Sham level without a hole, and its final-state part is the rest, which is negative where the hole is better screened. Satellites, multiplets and vibrations are left out.", "method": "Plane-wave PAW DFT in VASP 6.6.1, in r²SCAN, RPBE and PBEsol, all on that one structure, with a cutoff of 450 eV, real-space projectors, Gaussian smearing of 0.15 eV, a shifted 3×3 mesh, and the Coulomb kernel cut off across the vacuum. The PAW files are Ta_pv, W_sv_GW and Cl_GW. Each energy is the difference of two self-consistent total energies, with and without the hole (ΔSCF). The hole is spherical and has no spin, and the rest of the core is frozen. The runs have no spin. The electron goes to the Fermi level. Our own classical correction, for a charge and its mirror image with the calculated dipole, takes out the repulsion of the hole's periodic images. Charges are Bader's, from critic2, and count the hole's own. They're only a rough guide to a shift, since a hole makes its atom's basin swell, and the border between two atoms of one element moves easily. So a species' gain of Bader electrons overstates what the hole draws from the slab, most of all where its atom is bonded to the surface. A bond here is a distance within about 0.4 Å of the sum of two covalent radii.", "scale": "The calculation gives only differences, so each functional is made to match one measured line of each element, which no shift depends on: W 4f7/2 at 31.4 eV from the Fermi level in tungsten (as given by the X-Ray Data Booklet); Cl 2p3/2 at 207.39 eV in HCl gas (as given by Beach, 1985); Ta 4f7/2 at 21.6 eV from the Fermi level in tantalum (as given by the X-Ray Data Booklet).", "known_errors": "Our lab check was on faces of metals, clean and with atoms or small molecules. r²SCAN missed 19 measured shifts of the substrate's own top atoms by 0.07 eV on average, or 20% of their mean size (RPBE by 0.06 eV and PBEsol by 0.06 eV), and by 0.1 at most, and had the right sign in 15 of the 15 of 0.2 eV or more. It missed 34 binding energies by 0.20 eV on average, or 0.05% (RPBE by 0.26 eV and PBEsol by 0.27 eV), and by 0.7 at most. In a change of those from one species or surface to another it missed by 0.29 eV, or 23% of the changes' mean size. That met our own marks. It had no case like this one, with such a species on this sort of substrate, so these values' errors may be larger. A transition metal's own line in a compound is less sure: r²SCAN missed 6 measured shifts of Ti, Cr, Fe and Co between gases by 0.45 eV on average, or 18% (HSE06 by 0.30 eV). The scale of W is set in a metallic crystal, and carries over to other materials less well. On such scales r²SCAN's binding energies of gases were off from measurements by -0.1 to +0.1 eV for Sn, -1.2 to -0.3 eV for Ti, -1.1 to -0.3 eV for Cr, +0.3 to +0.4 eV for Fe and +0.2 to +0.9 eV for Co (at most 0.3%), and no other element was tested. A distance between such a line and another element's has that error too, and shifts between like compounds should be surer. On the molecules by which we chose the PAW files, r²SCAN's shifts differed on average from those of all-electron PySCF, whose whole core relaxes, by 0.07 eV for W (1%; 4 molecules; 0.03 eV in the final-state part alone), 0.09 eV for Cl (3%; 7 molecules; 0.03 eV in the final-state part alone) and 0.19 eV for Ta (6%; 3 molecules; 0.07 eV in the final-state part alone). In tests on Al, Cu or Ru, a line moved by 0.02 eV on average and 0.07 at most with the holes twice as far apart, at the same coverage (6 holes, in PBEsol); by 0.01 eV on average and 0.02 at most with a finer k-mesh (6 holes, in PBEsol); by 0.04 eV on average and 0.14 at most with a cutoff of 600 eV and exact projectors (6 holes, in r²SCAN). At the top of a tall species the holes' distance moved one by 0.11 eV. No thicker slab of a metal was tested. No shift of a surface species from a free molecule was checked against measurements, and such a one also has the error of the face's vacuum level. The lines are for this coverage, and include the field of the species in the other cells. In three PBEsol tests outside metals, a quarter of the coverage moved a line by 0.14 to 0.37 eV, or 14 to 27% of the species' change to the vacuum level. A line also depends on its structure: bonds 0.02 Å shorter moved one molecule's Hf 4f by 0.22 eV.", "doubts_on_the_structure": ["Each line's atom is described by its bonds in the structure that was used."], "substrate": {"about": "Its own lines are of a hole in a supercell of 64 atoms of the bulk crystal, at the slab's calculated lattice. The scales' crystals have lattices of their own, so even a pure metal's line can differ a little from the one that sets its scale.", "binding_energy_eV": {"Ta 4f7/2": {"r²SCAN": 21.57, "RPBE": 21.57, "PBEsol": 21.57}}, "clean_face's_work_function_eV": {"r²SCAN": 4.89, "RPBE": 4.66, "PBEsol": 4.88}, "work_function_with_the_species_in_r²SCAN_eV": 3.95}, "lines": [{"line": "W 4f7/2", "atom": "W1", "which_is": "W in Cl4W, bonded to 4 Cl, and to 4 Ta of the surface", "atoms_like_it_with_itself": 1, "bond_lengths_ang": {"Cl": [2.47, 2.49, 2.52, 2.53], "surface Ta": [2.59, 2.6, 2.92, 3.0]}, "height_over_the_clean_face's_outermost_heavy_atom_ang": 1.9, "binding_energy_eV": {"r²SCAN": 31.08, "RPBE": 31.12, "PBEsol": 31.14}, "shifts": [{"from": "free WF6's W bonded to 6 F", "eV": {"r²SCAN": -9.91, "RPBE": -9.4, "PBEsol": -9.15}, "initial-state_part_in_r²SCAN_eV": -5.59, "final-state_part_in_r²SCAN_eV": -4.32}], "in_r²SCAN": {"bader_charge_without_and_with_the_hole_e": [0.4, 0.11], "species'_gain_of_bader_electrons_with_the_hole": 1.15, "correction_for_the_hole's_images_already_included_eV": 0.0}}, {"line": "Cl 2p3/2", "atom": "Cl2", "which_is": "Cl, bonded to 3 Ta of the surface", "atoms_like_it_with_itself": 1, "bond_lengths_ang": {"surface Ta": [2.54, 2.57, 2.61]}, "height_over_the_clean_face's_outermost_heavy_atom_ang": 1.9, "binding_energy_eV": {"r²SCAN": 199.81, "RPBE": 199.83, "PBEsol": 199.85}, "shifts": [{"from": "free HCl's Cl bonded to H", "eV": {"r²SCAN": -2.69, "RPBE": -2.9, "PBEsol": -2.66}, "initial-state_part_in_r²SCAN_eV": 1.57, "final-state_part_in_r²SCAN_eV": -4.26}], "in_r²SCAN": {"bader_charge_without_and_with_the_hole_e": [-0.73, -0.17], "species'_gain_of_bader_electrons_with_the_hole": 0.5, "correction_for_the_hole's_images_already_included_eV": 0.0}}, {"line": "Cl 2p3/2", "atom": "Cl3", "which_is": "Cl in Cl4W, bonded to W, and to 3 Ta of the surface", "atoms_like_it_with_itself": 4, "bond_lengths_ang": {"W": [2.49], "surface Ta": [2.63, 2.66, 2.8]}, "height_over_the_clean_face's_outermost_heavy_atom_ang": 2.1, "binding_energy_eV": {"r²SCAN": 200.22, "RPBE": 200.21, "PBEsol": 200.23}, "shifts": [{"from": "free HCl's Cl bonded to H", "eV": {"r²SCAN": -2.28, "RPBE": -2.52, "PBEsol": -2.28}, "initial-state_part_in_r²SCAN_eV": 2.11, "final-state_part_in_r²SCAN_eV": -4.39}], "in_r²SCAN": {"bader_charge_without_and_with_the_hole_e": [-0.71, -0.19], "species'_gain_of_bader_electrons_with_the_hole": 0.64, "correction_for_the_hole's_images_already_included_eV": 0.0}}, {"line": "Ta 4f7/2", "atom": "Ta4", "which_is": "surface Ta bonded to 10 Ta, and to W and 2 Cl of the species", "atoms_like_it_with_itself": 4, "bond_lengths_ang": {"Ta": "2.75 to 3.50", "species W": [2.59], "species Cl": [2.75, 2.8]}, "height_over_the_clean_face's_outermost_heavy_atom_ang": 0.0, "binding_energy_eV": {"r²SCAN": 22.12, "RPBE": 22.07, "PBEsol": 22.07}, "shifts": [{"from": "the substrate's own line", "eV": {"r²SCAN": 0.55, "RPBE": 0.51, "PBEsol": 0.51}, "initial-state_part_in_r²SCAN_eV": 0.53, "final-state_part_in_r²SCAN_eV": 0.02}], "in_r²SCAN": {"bader_charge_without_and_with_the_hole_e": [0.3, -0.42], "range_of_the_like_atoms'_initial-state_shifts_from_this_one_eV": [-0.02, 0.42], "correction_for_the_hole's_images_already_included_eV": 0.0}}, {"line": "Ta 4f7/2", "atom": "Ta5", "which_is": "surface Ta bonded to 10 Ta, and to 2 Cl of the species", "atoms_like_it_with_itself": 1, "bond_lengths_ang": {"Ta": "2.79 to 3.41", "species Cl": [2.57, 2.71]}, "height_over_the_clean_face's_outermost_heavy_atom_ang": 0.1, "binding_energy_eV": {"r²SCAN": 22.2, "RPBE": 22.16, "PBEsol": 22.16}, "shifts": [{"from": "the substrate's own line", "eV": {"r²SCAN": 0.64, "RPBE": 0.59, "PBEsol": 0.59}, "initial-state_part_in_r²SCAN_eV": 0.73, "final-state_part_in_r²SCAN_eV": -0.09}], "in_r²SCAN": {"bader_charge_without_and_with_the_hole_e": [0.19, -0.48], "correction_for_the_hole's_images_already_included_eV": 0.0}}, {"line": "Ta 4f7/2", "atom": "Ta6", "which_is": "surface Ta bonded to 10 Ta, and to Cl of the species", "atoms_like_it_with_itself": 5, "bond_lengths_ang": {"Ta": "2.76 to 3.28", "species Cl": [2.61]}, "height_over_the_clean_face's_outermost_heavy_atom_ang": 0.0, "binding_energy_eV": {"r²SCAN": 21.99, "RPBE": 21.96, "PBEsol": 21.97}, "shifts": [{"from": "the substrate's own line", "eV": {"r²SCAN": 0.42, "RPBE": 0.4, "PBEsol": 0.41}, "initial-state_part_in_r²SCAN_eV": 0.55, "final-state_part_in_r²SCAN_eV": -0.13}], "in_r²SCAN": {"bader_charge_without_and_with_the_hole_e": [0.12, -0.57], "range_of_the_like_atoms'_initial-state_shifts_from_this_one_eV": [-0.02, 0.08], "correction_for_the_hole's_images_already_included_eV": 0.0}}], "agreement_of_the_functionals": {"shifts_whose_sign_they_agree_on": 6, "shifts_whose_sign_they_disagree_on": 0, "their_mean_span": "0.22 eV, or 8% of the shifts' mean size"}, "clean_face's_top_atoms'_binding_energies_in_r²SCAN_eV": ["Ta bonded to 10 Ta, 0.0 Å deep: 21.91", "Ta bonded to 14 Ta, 2.2 Å deep: 21.58"], "structure": {"about": "In Å, with z along the outward normal. The atoms with lines are numbered, and the rest of the species and the slab's nearest atoms follow.", "cell_ang": [[11.41, 0.0, 0.0], [-3.803, 10.757, 0.0], [0.0, 0.0, 20.0]], "atoms": ["W1 0.00 0.00 0.00", "Cl2 -1.43 -5.15 -0.05", "Cl3 -0.54 2.43 0.15", "Ta4 1.04 1.39 -1.92", "Ta5 0.08 -4.10 -1.85", "Ta6 -2.92 -4.08 -1.91", "Cl 2.50 0.27 0.12", "Cl 0.57 -2.40 0.21", "Cl -2.50 -0.31 0.14", "Ta -1.93 -6.85 -1.86", "Ta -0.99 -1.46 -1.91", "Ta -1.87 1.30 -1.82", "Ta 1.93 -1.43 -1.80", "Ta 0.02 4.05 -1.88", "Ta -3.84 -1.43 -1.87", "Ta 3.91 1.34 -1.88", "Ta 1.93 2.65 -4.20", "Ta -5.68 -4.05 -1.90", "Ta -3.78 -5.41 -4.20", "Ta 0.95 -6.75 -1.92", "Ta -1.89 -2.74 -4.17", "Ta -0.93 -5.44 -4.12", "Ta 0.99 -2.74 -4.16", "Ta 2.93 -4.12 -1.90", "Ta 0.02 -0.05 -4.17", "Ta -4.75 -2.73 -4.17", "Ta 2.86 4.04 -2.00", "Ta 2.89 -0.04 -4.13", "Ta 1.92 -5.43 -4.15", "Ta -0.93 2.66 -4.14", "Ta 6.63 1.32 -1.90", "Ta -6.59 -1.42 -1.91"]}, "run_times": ["the ground state of a slab in VASP, in PBEsol and then RPBE and then r²SCAN (70 atoms): 2,211 s on 16 vCPUs (AMD EPYC).", "a core hole of a slab in VASP, in PBEsol and then RPBE and then r²SCAN, 6 runs (70 atoms): 1,969 to 4,662 s each on 16 vCPUs (AMD EPYC, Intel Xeon)."]}